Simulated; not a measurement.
{"series": "Binding of NH₃, to give Au(III) with n × ammonia, at a net charge of +3", "what_changes": "the number of ligands, n", "about": "These values are gathered from the members' own records, and the series may have further members that aren't given here. A pair of members is compared in the methods that have both. The methods disagree on it if two put it in opposite orders, each by more than any stated margin, and it's otherwise too close to tell if one is within that margin. Signs are counted likewise. A percentage is null where the mean size is within the margin. Agreement between methods doesn't show that they're right.", "quantities": [{"quantity": "log₁₀ K of binding, with 12 outer waters", "methods_and_checks": ["Single points in def2-TZVPD and SMD water, with any CCSD(T) in a local approximation (DLPNO) and near its basis limit, on B3LYP-D4's structures and vibrations of the lowest forms that a learned potential proposed, at 25 °C. Any CCSD(T) has ωB97M-V's outer waters. All methods share their arrangements, which scatter by about 6 kJ/mol a solute, so small differences between members may be chance. Against 553 binding constants that were measured, or follow from measured constants, ωB97M-V's values with 12 outer waters were 2.5 powers of ten off on average (50% of their mean size), with a mean error of +1.8. The other methods' average misses were: PBE0-D3(BJ) 3.3, r²SCAN-D4 2.9, CCSD(T) 2.5 (on 131). Between like-charged cases that differ only in the ion or the ligand, the 2741 changes were off by 67% of their measured mean size, and 92% of the 1754 of a power of ten or more had the right sign. Within one oxidation state, the 2708 changes were off by 67% of their measured mean size, and 92% of the 1736 of a power of ten or more had the right sign. The check of ωB97M-V, whose marks were 2 powers of ten, 50% and 85%, was missed."], "members": [{"member": "n = 1", "note": "[Au(H₂O)₄]³⁺ + NH₃ ⇌ [Au(NH₃)(H₂O)₃]³⁺ + H₂O.", "ωB97M-V": 14.7, "PBE0-D3(BJ)": 14.5, "r²SCAN-D4": 13.1, "CCSD(T)": 16.1}, {"member": "n = 2", "note": "[Au(NH₃)(H₂O)₃]³⁺ + NH₃ ⇌ [Au(NH₃)₂(H₂O)₂]³⁺ + H₂O. Its record lists a doubt.", "ωB97M-V": 12.6, "PBE0-D3(BJ)": 11.7, "r²SCAN-D4": 10.1, "CCSD(T)": 13.7}, {"member": "n = 3", "note": "[Au(NH₃)₂(H₂O)₂]³⁺ + NH₃ ⇌ [Au(NH₃)₃(H₂O)]³⁺ + H₂O. Its record lists a doubt.", "ωB97M-V": 13.2, "PBE0-D3(BJ)": 13.2, "r²SCAN-D4": 11.5, "CCSD(T)": 14.0}, {"member": "n = 4", "note": "[Au(NH₃)₃(H₂O)]³⁺ + NH₃ ⇌ [Au(NH₃)₄]³⁺ + H₂O.", "ωB97M-V": 9.7, "PBE0-D3(BJ)": 8.6, "r²SCAN-D4": 7.5, "CCSD(T)": 10.7}], "agreement": {"margin": 0.5, "all methods": {"on_each_member's_sign": {"agree": 4, "disagree": 0}, "on_each_pair's_order": {"agree": 5, "disagree": 0, "too_close_to_tell": 1}}, "PBE0-D3(BJ) against ωB97M-V": {"on_each_member's_sign": {"agree": 4, "disagree": 0}, "on_each_pair's_order": {"agree": 6, "disagree": 0}, "mean_difference": -0.55, "mean_absolute_difference_as_percent_of_the_mean_size": 4.4, "mean_absolute_difference_in_changes_between_members_as_percent_of_their_mean_size": 25.6}, "r²SCAN-D4 against ωB97M-V": {"on_each_member's_sign": {"agree": 4, "disagree": 0}, "on_each_pair's_order": {"agree": 6, "disagree": 0}, "mean_difference": -2.0, "mean_absolute_difference_as_percent_of_the_mean_size": 15.9, "mean_absolute_difference_in_changes_between_members_as_percent_of_their_mean_size": 20.5}, "CCSD(T) against ωB97M-V": {"on_each_member's_sign": {"agree": 4, "disagree": 0}, "on_each_pair's_order": {"agree": 5, "disagree": 0, "too_close_to_tell": 1}, "mean_difference": 1.08, "mean_absolute_difference_as_percent_of_the_mean_size": 8.6, "mean_absolute_difference_in_changes_between_members_as_percent_of_their_mean_size": 12.2}}}, {"quantity": "log₁₀ K of binding, with no outer waters", "methods_and_checks": ["Single points in def2-TZVPD and SMD water, with any CCSD(T) in a local approximation (DLPNO) and near its basis limit, on B3LYP-D4's structures and vibrations of the lowest forms that a learned potential proposed, at 25 °C. Each species' form was chosen by ωB97M-V, allowing for outer waters, and so needn't be its lowest without them, or in another method. Against 553 binding constants that were measured, or follow from measured constants, ωB97M-V's values with no outer waters were 9.3 powers of ten off on average (185% of their mean size), with a mean error of +9.3. The other methods' average misses were: PBE0-D3(BJ) 10.0, r²SCAN-D4 10.1, LC-ωPBE-D3(BJ) 10.4, CCSD(T) 9.1 (on 188). Between like-charged cases that differ only in the ion or the ligand, the 2741 changes were off by 121% of their measured mean size, and 93% of the 1754 of a power of ten or more had the right sign. Within one oxidation state, the 2708 changes were off by 120% of their measured mean size, and 93% of the 1736 of a power of ten or more had the right sign. The check of ωB97M-V, whose marks were 2 powers of ten, 50% and 85%, was missed."], "members": [{"member": "n = 1", "note": "[Au(H₂O)₄]³⁺ + NH₃ ⇌ [Au(NH₃)(H₂O)₃]³⁺ + H₂O.", "ωB97M-V": 22.5, "PBE0-D3(BJ)": 23.6, "r²SCAN-D4": 22.6, "LC-ωPBE-D3(BJ)": 23.5, "CCSD(T)": 23.9}, {"member": "n = 2", "note": "[Au(NH₃)(H₂O)₃]³⁺ + NH₃ ⇌ [Au(NH₃)₂(H₂O)₂]³⁺ + H₂O. Its record lists a doubt.", "ωB97M-V": 20.1, "PBE0-D3(BJ)": 21.3, "r²SCAN-D4": 20.3, "LC-ωPBE-D3(BJ)": 21.1, "CCSD(T)": 21.2}, {"member": "n = 3", "note": "[Au(NH₃)₂(H₂O)₂]³⁺ + NH₃ ⇌ [Au(NH₃)₃(H₂O)]³⁺ + H₂O. Its record lists a doubt.", "ωB97M-V": 16.9, "PBE0-D3(BJ)": 18.1, "r²SCAN-D4": 17.2, "LC-ωPBE-D3(BJ)": 18.1, "CCSD(T)": 17.8}, {"member": "n = 4", "note": "[Au(NH₃)₃(H₂O)]³⁺ + NH₃ ⇌ [Au(NH₃)₄]³⁺ + H₂O.", "ωB97M-V": 16.0, "PBE0-D3(BJ)": 17.1, "r²SCAN-D4": 16.2, "LC-ωPBE-D3(BJ)": 17.2, "CCSD(T)": 17.0}], "agreement": {"margin": 0.5, "all methods": {"on_each_member's_sign": {"agree": 4, "disagree": 0}, "on_each_pair's_order": {"agree": 6, "disagree": 0}}, "PBE0-D3(BJ) against ωB97M-V": {"on_each_member's_sign": {"agree": 4, "disagree": 0}, "on_each_pair's_order": {"agree": 6, "disagree": 0}, "mean_difference": 1.15, "mean_absolute_difference_as_percent_of_the_mean_size": 6.1, "mean_absolute_difference_in_changes_between_members_as_percent_of_their_mean_size": 1.8}, "r²SCAN-D4 against ωB97M-V": {"on_each_member's_sign": {"agree": 4, "disagree": 0}, "on_each_pair's_order": {"agree": 6, "disagree": 0}, "mean_difference": 0.2, "mean_absolute_difference_as_percent_of_the_mean_size": 1.1, "mean_absolute_difference_in_changes_between_members_as_percent_of_their_mean_size": 2.6}, "LC-ωPBE-D3(BJ) against ωB97M-V": {"on_each_member's_sign": {"agree": 4, "disagree": 0}, "on_each_pair's_order": {"agree": 6, "disagree": 0}, "mean_difference": 1.1, "mean_absolute_difference_as_percent_of_the_mean_size": 5.8, "mean_absolute_difference_in_changes_between_members_as_percent_of_their_mean_size": 3.5}, "CCSD(T) against ωB97M-V": {"on_each_member's_sign": {"agree": 4, "disagree": 0}, "on_each_pair's_order": {"agree": 6, "disagree": 0}, "mean_difference": 1.1, "mean_absolute_difference_as_percent_of_the_mean_size": 5.8, "mean_absolute_difference_in_changes_between_members_as_percent_of_their_mean_size": 7.0}}}, {"quantity": "the product's shortest bond from the centre to that ligand, in Å", "methods_and_checks": ["B3LYP-D4 in C-PCM water, with no outer waters. Each species' form was chosen by ωB97M-V, allowing for outer waters, and so needn't be its lowest without them, or in another method."], "members": [{"member": "n = 1", "note": "In [Au(NH₃)(H₂O)₃]³⁺.", "B3LYP-D4": 2.009}, {"member": "n = 2", "note": "In [Au(NH₃)₂(H₂O)₂]³⁺.", "B3LYP-D4": 2.015}, {"member": "n = 3", "note": "In [Au(NH₃)₃(H₂O)]³⁺.", "B3LYP-D4": 2.02}, {"member": "n = 4", "note": "In [Au(NH₃)₄]³⁺.", "B3LYP-D4": 2.054}]}]}